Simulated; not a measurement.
{"formula": "CuScHfS4", "space_group": "Imma", "property": "doping limits", "method": {"name": "r²SCAN supercells of the charged native defects, at one k-point, corrected for their size, and set against HSE06's band edges", "program": "VASP 6.6.1, with our DFT code for the band edges and the permittivity, and pydefect 0.10.1 for the correction", "known_error": "Where two crystals' limits differed by 0.75 eV or more, the one with the lower value had reached the higher measured carrier density in 26 of 26 p-type pairs, mostly against three oxides, and 36 of 47 n-type ones, and in wide gaps the limits can be too hopeful by 0.7 eV or more."}, "notes": ["The limits are from vacancies of Cu, Sc, Hf and S; interstitial Cu, Sc, Hf and S; the antisites S on Cu, S on Sc, S on Hf, Cu on S, Sc on S, Sc on Cu, Hf on S, Hf on Cu, Hf on Sc, Cu on Sc, Cu on Hf and Sc on Hf. Net charges are in brackets, with any spin. With its electrons paired, each is taken at its usual charges, or, if it has none, at growing charges of both signs, up to one that is too great for it, and beyond 4 only as far as its ions' full charges lead. Unpaired electrons are tried where one of those states has a level for them. A listed state needn't be the defect's stable one anywhere in the gap, and at a high charge may include carriers that the host traps beside it. The supercell has 56 atoms, and its images lie 10.4 Å apart. There, at one mean-value k-point, away from Γ, VASP relaxed 106 defect structures with PBEsol, and then, with r²SCAN, each defect's best at each charge that it held. A relaxation stops, often at its first step in the second functional, once it is predicted to gain under 4 meV more in the first or 8 meV in the second, and that gain is counted. One that runs out of steps may have up to 50 meV left. The size correction (after Kumagai and Oba) uses a static permittivity of 18 to 27 by axis, from our DFT code's perturbation theory with r²SCAN. That functional gives this crystal a direct gap of only 0.18 eV, so the permittivity is a rough one, from a coarse k-mesh that avoids the points of high symmetry.", "A limit is the Fermi level at which the first of these native defects costs nothing, and says nothing of whether a dopant dissolves or is shallow.", "The remaining notes are on the crystal's structure and ground state.", "r²SCAN puts Cu's and Ag's filled d levels too high, so such a compound's gap is typically 0.6 to 1.1 eV too narrow, and can close."], "structure": {"cell": {"a": 7.343, "b": 7.343, "c": 10.401}, "sites": [["Cu", "4e", 0, 0.25, 0.6202], ["Sc", "4a", 0, 0, 0], ["Hf", "4c", 0.25, 0.25, 0.25], ["S", "8h", 0, 0.0076, 0.2493], ["S", "8i", 0.2442, 0.25, 0.0066]], "relaxed_in": "r²SCAN", "starting_structure": "a calculated one from the Alexandria database"}, "values": {"host_band_gap_eV": 0.9, "p_type_limit_above_valence_band_eV": 0.36, "n_type_limit_below_conduction_band_eV": -0.41, "growth_for_these_limits": "the best for each doping"}, "ground_state": {"method": "r²SCAN", "program": "our DFT code", "energy_above_hull_meV_per_atom": 0, "magnetic_order": "none"}, "notes_on_the_results": {"notes": ["Aligned by the mean electrostatic potential, HSE06's valence-band top lies 0.51 eV below r²SCAN's, and its conduction-band bottom 0.19 eV above r²SCAN's, whose gap is 0.20 eV with the supercell's settings. These values leave out spin–orbit coupling, which hardly changes the ground state's gap. The chemical potentials are bounded by the crystal's competing phases, calculated in our DFT code with r²SCAN at 0 K. Any lower form of its own formula is ignored.", "p-type limit: 0.36 eV, counted from the valence-band top into the gap. With the Fermi level there, Hf on Sc (+) costs nothing. This is in the growth that favours p-type doping most, with chemical potentials, counted from the elements at 0 K, of −0.34 eV for Cu, −5.06 eV for Sc, −5.04 eV for Hf and −0.29 eV for S, in equilibrium with solid CuScS₂ from the Materials Project, solid Sc₂S₃ from the Materials Project and solid Cu₂ScS₄ from our own calculations. The limit depends on how stable solid Cu₂ScS₄ really is, for which only a predicted structure was used.", "In that growth, with the Fermi level at the valence-band top, the formation energies, in the order in which the donors would pin it, are −0.36 eV for Hf on Sc (+), 0.34 eV for interstitial Sc (3+), 0.21 eV for interstitial Cu (+), 1.10 eV for interstitial Hf (4+), 0.63 eV for Sc on Cu (2+), 1.48 eV for Hf on Cu (3+), 3.23 eV for Sc on S (5+), 1.96 eV for interstitial Hf (3+, spin 1/2), 1.35 eV for interstitial Sc (2+, spin 1/2), 2.03 eV for Cu on S (3+), 1.47 eV for the S vacancy (2+), 4.44 eV for Hf on S (6+), 4.68 eV for Hf on S (5+, spin 1/2), 4.22 eV for Sc on S (4+, spin 1/2), 5.15 eV for Hf on S (4+), 5.18 eV for Sc on S (3+), 2.11 eV for S on Cu (+), 6.71 eV for Hf on S (3+, spin 3/2), 2.54 eV for S on Sc (+), 3.22 eV for Cu on S (+) and 7.39 eV for Hf on S (2+). Hf on Sc (+) has 6 S at 2.54 Å, where Sc had 6 S at 2.57 to 2.59 Å.", "n-type limit: −0.41 eV, counted from the conduction-band bottom into the gap, and so inside the band. Only with the Fermi level there would Sc on Hf (−) cost nothing. This is in the growth that favours n-type doping most, with chemical potentials, counted from the elements at 0 K, of 0.00 eV for Cu, −3.44 eV for Sc, −2.68 eV for Hf and −1.37 eV for S, in equilibrium with elemental Cu, solid HfS₂ from the Materials Project and solid Sc₂S₃ from the Materials Project.", "In that growth, with the Fermi level at the conduction-band bottom, the formation energies, in the order in which the acceptors would pin it, are 0.41 eV for Sc on Hf (−), 0.49 eV for the Cu vacancy (−), 2.97 eV for the Sc vacancy (3−), 2.07 eV for Cu on Sc (2−), 3.16 eV for Cu on Hf (3−), 4.39 eV for the Hf vacancy (4−), 2.81 eV for Cu on Hf (2−, spin 1/2), 4.96 eV for the Hf vacancy (3−, spin 1/2), 6.63 eV for S on Hf (4−), 5.22 eV for S on Sc (3−), 6.33 eV for S on Hf (3−, spin 1/2), 5.27 eV for S on Sc (2−, spin 1/2), 6.43 eV for S on Hf (2−), 6.92 eV for interstitial S (2−), 5.32 eV for S on Sc (−) and 6.08 eV for S on Hf (−, spin 1/2). Where a defect costs more at a greater charge, by these energies it never takes that charge with the Fermi level in the gap. Sc on Hf (−) has 6 S at 2.56 to 2.59 Å, where Hf had 6 S at 2.53 to 2.56 Å.", "S on Cu (3+), S on Cu (2+), S on Sc (3+), S on Sc (2+), S on Hf (2+) and S on Hf (+) are left out, since each doesn't hold that charge here, and takes electrons from the valence band or from distant atoms. Sc on S (+), Sc on S (2+), the S vacancy (2−), the S vacancy (−), interstitial S (−), S on Sc (5−), S on Sc (4−), S on Hf (6−), S on Hf (5−), Cu on S (−), Sc on S (−), Hf on S (2−) and Hf on S (−) are left out, since each doesn't hold that charge here, and gives electrons to the conduction band or to distant atoms. Whether a defect holds a charge was tested only in PBEsol or r²SCAN, so a state that is left out might be held with the Fermi level between r²SCAN's band edge and HSE06's. Both limits lie beyond r²SCAN's own band edges, so such a state could pin the Fermi level sooner. A hole or an electron in a wide orbital that is made of a band's own states is taken to move with that band's edge from r²SCAN to HSE06. The formation energies above include that change, which is 0.19 eV for interstitial Sc (2+, spin 1/2), 0.19 eV for interstitial Hf (3+, spin 1/2), 0.39 eV for Sc on S (3+), 0.39 eV for Hf on S (2+), 0.19 eV for Hf on S (3+, spin 3/2) and 0.51 eV for the Hf vacancy (3−, spin 1/2)."]}, "run_times": {"this_property": ["Our DFT code, r²SCAN single point (14 atoms, 3×3×3 k-mesh): 8 s on 4 vCPUs (Intel Xeon).", "Our DFT code, HSE06 single point, 2 runs (14 atoms, 4×4×4 k-mesh): 56 to 70 s each on 16 vCPUs (Intel Xeon).", "Our DFT code, HSE06 single point with band energies (14 atoms, 4×4×4 k-mesh, bands at 4 k-points): 2.4 min on 16 vCPUs (Intel Xeon).", "Our DFT code, r²SCAN single point with band energies (14 atoms, 4×4×4 k-mesh, bands at 4 k-points): 14 s on 4 vCPUs (Intel Xeon).", "Our DFT code, r²SCAN DFPT permittivity and Born charges with their ground state (14 atoms, 3×3×3 k-mesh): 2.5 min on 16 vCPUs (Intel Xeon).", "Our DFT code, r²SCAN DFPT Γ-point phonons with their ground state (14 atoms, 3×3×3 k-mesh): 11 min on 16 vCPUs (Intel Xeon).", "pydefect, finite-size charge corrections, 145 runs: 1 to 3 s each on 4 vCPUs (AMD EPYC), summing to 4.4 min.", "Its runs, timed or not, include those on the perfect crystal, and any on an element, but not those behind its hull of competing phases."]}}